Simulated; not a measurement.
{"formula": "SrFe(PO4)F2", "space_group": "P2_1/c", "property": "surface energy and band edges", "of": {"face": "(1 0 -1)", "termination": "O, with O at 0.24 Å and O at 0.59 Å beneath it as cut"}, "method": {"name": "r²SCAN+U (U = 2.5 eV on Fe) on a slab", "program": "dft"}, "notes": ["The cut isn't flat, but goes round some atoms.", "With a U, the d or f electrons at a face may have several states, and no other was sought.", "The slab is bare and stoichiometric. A learned potential (PET-OMat) chose its cut and starting positions, from which r²SCAN+U relaxed it, with its middle held.", "The remaining notes are on the crystal's structure and ground state.", "In our tests on oxides, the gap in r²SCAN with a U missed measured ones by 0.5 eV on average, and was about as often too wide as too narrow.", "r²SCAN+U can choose the wrong magnetic order, or give one to a crystal that really has none."], "caution": "Some of these results are doubtful; see the notes after them.", "structure": {"cell": {"a": 5.212, "b": 12.235, "c": 7.761, "beta": 117.8}, "sites": [["Sr", "4e", 0.1458, 0.2056, 0.6877], ["Fe", "2a", 0, 0, 0], ["Fe", "2d", 0.5, 0, 0.5], ["P", "4e", 0.3691, 0.6153, 0.3044], ["O", "4e", 0.2213, 0.6026, 0.4345], ["O", "4e", 0.2638, 0.7195, 0.1869], ["O", "4e", 0.2964, 0.1224, 0.0566], ["O", "4e", 0.3146, 0.5144, 0.1715], ["F", "4e", 0.1621, 0.5585, 0.7714], ["F", "4e", 0.3304, 0.1454, 0.4473]], "relaxed_in": "r²SCAN+U (U = 2.5 eV on Fe)", "starting_structure": "a measured one from the Crystallography Open Database", "slab": {"atoms": 216, "thickness_A": 30.5, "surface_cell": {"a": 7.05, "b": 12.23, "gamma": 90.0}}}, "values": {"surface_energy_J_per_m2": null, "ionisation_energy_eV": null, "electron_affinity_eV": null}, "ground_state": {"method": "r²SCAN+U", "program": "dft", "energy_above_hull_meV_per_atom": 0, "magnetic_order": "antiferromagnetic"}, "notes_on_the_results": {"notes": ["The slab, or the cell that it's set against, may not have kept the crystal's state of spins and orbitals, since the slab has under a quarter of that cell's gap. So its figures are unreliable, and none is given as a value.", "The cut breaks 9.3 Sr–O (2.61 to 2.91 Å), 7.0 Fe–O (1.93 to 2.05 Å) and 4.6 Sr–F (2.53 to 2.57 Å) bonds per nm², for the two new faces together."], "on_the_method": {"known_error": "None applies, since it gives no value."}}, "run_times": {"this_property": ["The learned potential PET-OMat, first guess at the structure, which DFT may not use (72 atoms): 18 s on 4 vCPUs (AMD EPYC).", "The learned potential PET-OMat, screening and relaxations of candidate slabs, 7 runs: from 11 s (at most 96 atoms) to 15 min (at most 200 atoms, 4 faces) on 16 vCPUs, summing to 43 min.", "r²SCAN+U relaxation in a fixed cell, 6 runs (spin-polarised, cell with vacuum): from 2.0 min (72 atoms, 6 k-points, 8 steps) to 23 min (216 atoms, 8 k-points, 10 steps) on 16 vCPUs (AMD EPYC), summing to 56 min.", "r²SCAN+U single point, 14 runs (spin-polarised): from 29 s (72 atoms, 12 k-points) to 13 min (216 atoms, 12 k-points, cell with vacuum) on 16 vCPUs, summing to 50 min.", "r²SCAN+U single point with band energies, 4 runs (spin-polarised): from 29 s (72 atoms, 12 k-points, bands at 1 k-point) to 26 min (216 atoms, 12 k-points, bands at 14 k-points, cell with vacuum) on 16 vCPUs (AMD EPYC), summing to 46 min.", "HSE06 single point with band energies (72 atoms, 6 k-points, bands at 1 k-point, spin-polarised): 2.2 min on 32 vCPUs (AMD EPYC).", "HSE06 single point, 2 runs (spin-polarised, cell with vacuum): 4.0 min (72 atoms, 4 k-points) and 9.6 min (144 atoms, 2 k-points) on 16 vCPUs (AMD EPYC).", "HSE06 single point (144 atoms, 6 k-points, spin-polarised, cell with vacuum): 19 min on 32 vCPUs (Intel Xeon).", "Together these used 67 vCPU-hours.", "These runs were for 4 cuts of its faces together."]}}